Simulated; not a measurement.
{"formula": "Cr2RhPt", "space_group": "Pmm2", "property": "Bader charges", "method": {"name": "r²SCAN, with Bader's analysis of the density", "program": "our DFT code", "known_error": "In our tests on over 100 crystals, our DFT code's and VASP's mean charges of an element differed by 0.01 e in the median, and by about 0.3 e at most, in perchlorates, where our DFT code's match a calculation with all the electrons."}, "notes": ["A Bader charge is not an oxidation state: in a salt it's usually smaller, and in an alloy it also counts how the atoms share the space.", "Our own script averages the atoms' charges, and gives any maximum of the density on a bond between two like atoms of a non-metal or metalloid to those atoms.", "Electrons between the atoms, as in an electride, count as an atom's unless the density has a maximum there.", "The values leave out spin–orbit coupling.", "The remaining notes are on the crystal's structure and ground state.", "r²SCAN puts the magnetic metals Cr, Fe and Co too low in energy beside many of their compounds, so one that has been made can seem unstable, most of all where that element is among its competing phases.", "r²SCAN can give a metal moments that are too large, or that the real one lacks, and can choose the wrong order.", "r²SCAN's large moments on Cr made several metals' volumes over 5% too large in our tests."], "structure": {"cell": {"a": 2.732, "b": 4.363, "c": 4.687}, "sites": [["Cr", "1a", 0, 0, 0], ["Cr", "1b", 0, 0.5, 0.3511], ["Rh", "1c", 0.5, 0, 0.4984], ["Pt", "1d", 0.5, 0.5, 0.8501]], "relaxed_in": "r²SCAN", "starting_structure": "a calculated one from the Alexandria database"}, "values": {"mean_charges_e": {"Cr": 0.89, "Rh": -0.72, "Pt": -1.06}, "mean_basin_volumes_Å3": {"Cr": 10.3, "Rh": 16.8, "Pt": 18.6}}, "ground_state": {"method": "r²SCAN", "program": "our DFT code", "energy_above_hull_meV_per_atom": 34, "magnetic_order": "antiferromagnetic"}, "run_times": {"this_property": ["Our DFT code, r²SCAN single point with Bader charges (8 atoms, 2,048 k-points, spin-polarised): 59 s on 16 vCPUs (AMD EPYC)."]}}